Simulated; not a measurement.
{"formula": "LaB4", "space_group": "P4/mbm", "property": "orbital make-up of the electronic states", "method": {"name": "r²SCAN, with Löwdin's projections of the states", "program": "our DFT code", "known_error": "In our tests on 61 crystals, our DFT code and VASP agreed within 0.05 eV on a centre and 1 point on a share nine times in ten, but another choice of orbitals often changes a share by 10 to 60% of itself, and typically moves a centre by 0.1 eV, or by 0.3 for an early metal's d and 0.7 for a metal's p."}, "notes": ["Our DFT code projects the states on free atoms' orbitals, made orthogonal by Löwdin's method, and our own script averages over energy, so counts and shares are approximate.", "A shell's centre is the mean energy of the middle 80% of its filled states, over all its element's atoms, and its marks are the means around their 10% and 90% points. Its count includes its share of the bonds, so a formally empty shell has one too.", "Energies are from the Fermi level, and states are counted down to −12 eV, or −17 for La 5d and B 2p. A shell may have gaps between its marks, so its centre is a mean and needn't be a level. Weight in a distant band can pull a mark far out, and the centre too.", "Densities of states are of both spins, and are converged to about 5%, except beside narrow peaks and in dips. Those at the Fermi level are averaged over about 0.1 eV, so beside a steep edge they take in its tail.", "The rest of the states lies in shells that aren't named, such as most elements' outer s, or in no orbital, as between the atoms. Most metals' empty p shells aren't projected on, so their neighbours' counts and shares take in part of that weight.", "The d shell of La is wide enough to take in part of the neighbours' states, so its weight in the filled states and at the Fermi level can be too high.", "The f shell of La is empty in the free atom, so its count is mixed in from other states, and its weight in the filled states and at the Fermi level depends much on the projection."], "structure": {"cell": {"a": 7.321, "c": 4.188}, "sites": [["La", "4g", 0.1834, 0.6834, 0], ["B", "4e", 0, 0, 0.2064], ["B", "4h", 0.411, 0.911, 0.5], ["B", "8j", 0.0388, 0.1729, 0.5]], "relaxed_in": "r²SCAN", "starting_structure": "a measured one from the Crystallography Open Database"}, "values": {"filled_shells": {"La 5d": {"electrons_per_atom": 1.9, "centre_eV": -3.78, "lower_mark_eV": -9.5, "upper_mark_eV": -0.6}, "La 4f": {"electrons_per_atom": 0.2, "centre_eV": -2.55, "lower_mark_eV": -6.8, "upper_mark_eV": -0.4}, "B 2p": {"electrons_per_atom": 2.4, "centre_eV": -4.69, "lower_mark_eV": -11.1, "upper_mark_eV": -1.5}}, "states_at_the_fermi_level_per_eV_per_atom": 0.11, "mean_states_per_eV_per_atom_in_ranges_from_the_fermi_level": {"−1.5 to 0 eV": 0.21, "−0.3 to 0 eV": 0.13, "0 to 0.3 eV": 0.11, "0 to 1.5 eV": 0.17}, "shares_at_the_fermi_level_percent": {"B 2p": 46, "La 5d": 40, "La 4f": 10, "the rest": 4}, "states_at_the_fermi_level_per_eV_per_atom_of_its_element": {"La 5d": 0.22, "La 4f": 0.055, "B 2p": 0.064}}, "ground_state": {"method": "r²SCAN", "program": "our DFT code", "energy_above_hull_meV_per_atom": 0, "magnetic_order": "none"}, "notes_on_the_results": {"notes": ["Within 1.5 eV of the Fermi level the density of states, per eV and atom and averaged over about 0.1 eV, is highest (0.35) at −1.45 eV. Within 1.5 eV of the Fermi level it is lowest (0.091) at +0.05 eV."]}, "run_times": {"this_property": ["Our DFT code, r²SCAN single point with density of states (20 atoms, 225 k-points, 1,296-point k-mesh for the density of states): 12 s on 16 vCPUs (AMD EPYC)."]}}